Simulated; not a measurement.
{"formula": "Ca8Pt2Zn", "space_group": "Cm", "property": "relaxed structure and formation energy", "method": {"name": "r²SCAN", "program": "our DFT code", "known_error": "On alloys and other crystals with few anions or none in our tests, it missed measured formation enthalpies by 0.05 eV per atom and volumes by 1.5% on average. Its competing phases and elements may have used any of our builds. Put on one zero, their energies agreed within 0.13 meV per atom in nine of ten, but about one magnetic run in fifty ended in another state."}, "notes": ["A learned potential took the relaxation's first steps, and DFT finished it. No distortion of lower symmetry was looked for, except any that an order of spins or orbitals brings, so the crystal may be unstable against one.", "The values with spin–orbit coupling rest on a further run, with no atom moved. All the others leave it out. In our tests on six compounds, our DFT code and VASP differed by 0.01 eV per atom on average in the coupling's effect on the formation energy.", "The hull is built from a list of measured and predicted phases of these elements, in the same method. Most of those were relaxed by a learned potential and then loosely by DFT, which in a few left the potential's cell as it was.", "In our tests the cohesive energies of 22 transition metals missed by 0.4 eV per atom on average, and a compound carries its elements' errors in proportion.", "The states at the Fermi level are averaged over about 0.1 eV.", "A label such as Ca1 counts that element's sites, in the structure's order.", "The formation energy is relative to fcc Ca, fcc Pt and hcp Zn.", "Our list of phases has no other structure of this formula, so none was compared."], "values": {"formation_energy_eV_per_atom": -0.452, "energy_above_hull_meV_per_atom": 65, "cohesive_energy_eV_per_atom": 3.13, "band_gap_eV": 0.0, "states_at_fermi_level_per_eV_per_atom": 0.71, "unenhanced_sommerfeld_coefficient_mJ_per_K2_per_mol_of_atoms": 1.68, "density_g_per_cm3": 3.82, "volume_Å3_per_atom": 30.71, "magnetic_order": "none", "formation_energy_with_spin_orbit_eV_per_atom": -0.436, "band_gap_with_spin_orbit_eV": 0.0, "states_at_fermi_level_with_spin_orbit_per_eV_per_atom": 0.71, "dimensions_of_bonding": 3, "is_polar": true, "nearest_neighbours_Å": {"Ca–Pt": 2.94, "Ca–Zn": 3.19}, "neighbours": {"Ca1, Ca2 and Ca5": "2 Pt at 2.94 to 3.06 Å, 1 Zn at 3.28 to 3.40 Å and 8 Ca at 3.43 to 4.00 Å", "Ca3": "2 Pt at 3.08 and 3.11 Å, 1 Zn at 3.19 Å and 8 Ca at 3.59 to 3.89 Å", "Ca4": "2 Pt at 2.94 and 2.97 Å (109° apart), 7 Ca at 3.43 to 3.73 Å and 1 Zn at 3.50 Å", "Pt": "8 Ca at 2.94 to 3.11 Å [square antiprism]", "Zn": "8 Ca at 3.19 to 3.50 Å"}, "lowest_mixture_of_other_formulas": [{"formula": "Ca5Pt2", "space_group": "C2/c", "share_of_atoms": 0.509, "formation_energy_eV_per_atom": -0.738, "structure_is_from": "the Materials Project"}, {"formula": "Ca2Zn", "space_group": "I4/mmm", "share_of_atoms": 0.273, "formation_energy_eV_per_atom": -0.171, "structure_is_by_analogy": true}, {"formula": "Ca5Pt", "space_group": "Pnma", "share_of_atoms": 0.218, "formation_energy_eV_per_atom": -0.432, "structure_is_by_analogy": true}], "energy_above_that_mixture_meV_per_atom": 65}, "structure": {"cell": {"a": 9.02, "b": 13.171, "c": 5.861, "beta": 104.03}, "sites": [["Ca", "2a", 0, 0, 0], ["Ca", "2a", 0.2509, 0, 0.5964], ["Ca", "4b", 0.123, 0.261, 0.7958], ["Ca", "4b", 0.3211, 0.3663, 0.3807], ["Ca", "4b", 0.4266, 0.1343, 0.2057], ["Pt", "4b", 0.1248, 0.1854, 0.2984], ["Zn", "2a", 0.6255, 0, 0.8826]], "relaxed_in": "r²SCAN", "before_relaxation": {"source": "a calculated one from the Alexandria database", "space_group": "Cm", "cell": {"a": 9.057, "b": 13.247, "c": 5.875, "beta": 104.18}, "sites": [["Ca", "2a", 0, 0, 0], ["Ca", "2a", 0.2476, 0, 0.5974], ["Ca", "4b", 0.1211, 0.261, 0.7962], ["Ca", "4b", 0.3207, 0.3666, 0.3816], ["Ca", "4b", 0.4235, 0.134, 0.2048], ["Pt", "4b", 0.1234, 0.1858, 0.2992], ["Zn", "2a", 0.6245, 0, 0.8932]]}}, "notes_on_the_results": {"notes": ["No moments survive from a start with parallel spins. The first, coarse run had moments, which died in the relaxation."]}, "run_times": {"relaxation_and_ground_state": ["The learned potential PET-MAD, first guess at the structure, which DFT may not use (11 atoms): 18 s on 4 vCPUs (AMD EPYC).", "Our DFT code, r²SCAN single point, 2 runs (11 atoms): 24 s (96 k-points, light settings) and 57 s (30 k-points, spin-polarised) on 4 vCPUs (AMD EPYC).", "Our DFT code, r²SCAN single point, 2 runs (11 atoms): 20 s (96 k-points, spin-polarised, light settings) and 35 s (324 k-points) on 16 vCPUs (AMD EPYC).", "Our DFT code, r²SCAN relaxation, 2 runs (11 atoms, 128 k-points, spin-polarised, 4 steps): 54 to 80 s each on 16 vCPUs (AMD EPYC).", "Our DFT code, r²SCAN single point with band energies (11 atoms, 150 k-points, bands at 219 k-points): 42 s on 16 vCPUs (AMD EPYC).", "Our DFT code, r²SCAN single point with density of states (11 atoms, 75 k-points, 600-point k-mesh for the density of states): 18 s on 16 vCPUs (AMD EPYC).", "Our DFT code, r²SCAN+SOC single point with density of states (11 atoms, 75 k-points, 600-point k-mesh for the density of states): 75 s on 16 vCPUs (AMD EPYC).", "Together these used 93 vCPU-minutes."]}}